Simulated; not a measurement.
{"formula": "Cu3NbO4", "space_group": "I-42m", "property": "orbital make-up of the electronic states", "method": {"name": "r²SCAN, with Löwdin's projections of the states", "program": "our DFT code", "known_error": "In our tests on 61 crystals, our DFT code and VASP agreed within 0.05 eV on a centre and 1 point on a share nine times in ten, but another choice of orbitals often changes a share by 10 to 60% of itself, and typically moves a centre by 0.1 eV, or by 0.3 for an early metal's d and 0.7 for a metal's p."}, "notes": ["Our DFT code projects the states on free atoms' orbitals, made orthogonal by Löwdin's method, and our own script averages over energy, so counts and shares are approximate.", "A shell's centre is the mean energy of the middle 80% of its filled states, over all its element's atoms, and its marks are the means around their 10% and 90% points. Its count includes its share of the bonds, so a formally empty shell has one too.", "What a shell has below the lowest energy that is counted, as in the 2s bands of N, O and F, is left out, so its count can be short.", "Energies are from the Fermi level, and states are counted down to −12 eV. A shell may have gaps between its marks, so its centre is a mean and needn't be a level. Weight in a distant band can pull a mark far out, and the centre too.", "Densities of states are of both spins, and are converged to about 5%, except beside narrow peaks and in dips. Those at the Fermi level are averaged over about 0.1 eV, so beside a steep edge they take in its tail.", "The rest of the states lies in shells that aren't named, such as most elements' outer s, or in no orbital, as between the atoms. Most metals' empty p shells aren't projected on, so their neighbours' counts and shares take in part of that weight.", "The remaining notes are on the crystal's structure and ground state.", "r²SCAN binds monovalent Cu in oxides too weakly against divalent Cu and the metal, by about 0.1 eV for each Cu atom in our test against measurement. So it makes Cu₂O unstable against CuO and Cu, though the real one is stable.", "r²SCAN puts Cu's and Ag's filled d levels too high, so such a compound's gap is typically 0.8 to 1.5 eV too narrow, and can close."], "caution": "Some of these results are doubtful; see the notes after them.", "values": {"filled_shells": {"Cu 3d": {"electrons_per_atom": 9.7, "centre_eV": -1.11, "lower_mark_eV": -3.1, "upper_mark_eV": -0.3}, "Nb 4d": {"electrons_per_atom": 2.9, "centre_eV": -5.53, "lower_mark_eV": -7.3, "upper_mark_eV": -0.9}, "O 2p": {"electrons_per_atom": 5.0, "centre_eV": -5.8, "lower_mark_eV": -7.1, "upper_mark_eV": -3.1}}, "states_at_the_fermi_level_per_eV_per_atom": 0.039, "mean_states_per_eV_per_atom_in_ranges_from_the_fermi_level": {"−1.5 to 0 eV": 2.13, "−0.3 to 0 eV": 1.29, "0 to 0.3 eV": 0.011, "0 to 1.5 eV": 0.035}, "shares_at_the_fermi_level_percent": {"Cu 3d": 76, "O 2p": 19, "Nb 4d": 1, "the rest": 3}, "states_at_the_fermi_level_per_eV_per_atom_of_its_element": {"Cu 3d": 0.079, "Nb 4d": 0.004, "O 2p": 0.015}}, "structure": {"cell": {"a": 4.65, "c": 9.142}, "sites": [["Cu", "2a", 0, 0, 0], ["Cu", "4d", 0, 0.5, 0.25], ["Nb", "2b", 0, 0, 0.5], ["O", "8i", 0.2347, 0.2347, 0.3816]], "relaxed_in": "r²SCAN", "starting_structure": "a calculated one from the Open Quantum Materials Database"}, "ground_state": {"method": "r²SCAN", "program": "our DFT code", "energy_above_hull_meV_per_atom": 206, "magnetic_order": "none"}, "notes_on_the_results": {"notes": ["Averaged over about 0.1 eV, the curve that gives the ranges' means has 0.286 at its own Fermi level, so the figures at the Fermi level depend much on how the states are smeared and sampled.", "Within 1.5 eV of the Fermi level the density of states, per eV and atom and averaged over about 0.1 eV, is highest (3.85) at −1.30 eV. It stays above half of that from −1.58 to −1.02 eV. Within 1.5 eV of the Fermi level it is lowest (0.015) at +0.20 eV."]}, "run_times": {"this_property": ["Our DFT code, r²SCAN single point with density of states (8 atoms, 9×9×9 k-mesh, 16×16×16 k-mesh for the density of states): 19 s on 16 vCPUs (AMD EPYC)."]}}